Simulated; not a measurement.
{"formula": "C8H17NO2", "space_group": "P2_1", "property": "band gap under pressure", "method": {"name": "r²SCAN+rVV10, from cells of slightly less and more volume with the shape and atoms relaxed, at 0 K", "program": "dft", "known_error": "In our tests of r²SCAN on nine mostly stiff crystals without moments, the gap's dE/d ln V was on average 1.0 eV from the measured one and its dE/dP 7 meV per GPa, though a soft crystal's error per GPa can be many times that."}, "notes": ["Its molecules, chains or layers are only weakly bound to one another, so the modulus, and any slope per GPa, is rough.", "The remaining notes are on the crystal's structure and ground state.", "In a crystal of molecules, the gap in r²SCAN+rVV10 was typically 35 to 45% narrower than by G₀W₀ in our tests."], "caution": "Some of these results are doubtful; see the notes after them.", "values": {"gap_slope_with_pressure_meV_per_GPa": 49.3, "gap_slope_with_log_volume_eV": -0.78, "least_direct_gap_slope_with_log_volume_eV": -0.8, "hydrostatic_bulk_modulus_GPa": 15.8}, "structure": {"cell": {"a": 5.371, "b": 9.571, "c": 8.259, "beta": 101.58}, "sites": [["C", "2a", 0.0151, 0, 0.2289], ["C", "2a", 0.0671, 0.7567, 0.1342], ["C", "2a", 0.1803, 0.8703, 0.2544], ["C", "2a", 0.3403, 0.8592, 0.7287], ["C", "2a", 0.3641, 0.9072, 0.5546], ["C", "2a", 0.3584, 0.4065, 0.4674], ["C", "2a", 0.4414, 0.9716, 0.8553], ["C", "2a", 0.4753, 0.7213, 0.7792], ["H", "2a", 0.0139, 0.0415, 0.1057], ["H", "2a", 0.0183, 0.8082, 0.453], ["H", "2a", 0.0674, 0.7906, 0.0081], ["H", "2a", 0.0795, 0.0824, 0.3186], ["H", "2a", 0.1299, 0.2374, 0.8563], ["H", "2a", 0.1726, 0.6593, 0.1588], ["H", "2a", 0.1791, 0.4721, 0.764], ["H", "2a", 0.1356, 0.8477, 0.7234], ["H", "2a", 0.2792, 0.7163, 0.433], ["H", "2a", 0.2884, 0.013, 0.5363], ["H", "2a", 0.3195, 0.2355, 0.2032], ["H", "2a", 0.3742, 0.8935, 0.2403], ["H", "2a", 0.3666, 0.0744, 0.8142], ["H", "2a", 0.3516, 0.476, 0.1244], ["H", "2a", 0.39, 0.9482, 0.9738], ["H", "2a", 0.4203, 0.6395, 0.687], ["H", "2a", 0.4328, 0.6849, 0.8961], ["O", "2a", 0.2287, 0.5132, 0.4218], ["O", "2a", 0.2817, 0.296, 0.5259], ["N", "2a", 0.2048, 0.8163, 0.4278]], "relaxed_in": "r²SCAN+rVV10", "starting_structure": "a measured one from the Crystallography Open Database"}, "ground_state": {"method": "r²SCAN+rVV10", "program": "dft", "energy_above_hull_meV_per_atom": 71, "band_gap_eV": 5.43, "magnetic_order": "none"}, "notes_on_the_results": {"notes": ["With 2% less and more volume (steps of 0.02 in ln V), and the shape and atoms relaxed, the pressure changes by +0.35 and −0.28 GPa, which is a bulk modulus of 15.8 GPa. Each 1% of volume changes a by 0.13%, b by 0.46% and c by 0.42%, and the angles too.", "The r²SCAN+rVV10 gap changes by +14 meV when squeezed and by −17 meV when stretched, so dE/d ln V is −0.78 eV and dE/dP is 49.3 meV per GPa.", "The least direct gap changes by +15 meV when squeezed and by −17 meV when stretched, so its dE/d ln V is −0.80 eV and its dE/dP is 50.7 meV per GPa.", "A slope of under 1 eV in the volume is within the method's error, so even its sign is unsure."]}, "run_times": {"this_property": ["r²SCAN+rVV10 relaxation in a fixed cell, 9 runs (56 atoms, 108 k-points): from 16 s (1 step) to 2.2 min (9 steps) on 16 vCPUs, summing to 12 min.", "r²SCAN+rVV10 single point with band energies, 3 runs (56 atoms, 24 k-points, bands at 39 k-points): 31 to 38 s each on 16 vCPUs (Intel Xeon), summing to 1.7 min.", "Together these used 3.5 vCPU-hours."]}}